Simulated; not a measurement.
{"material": "amorphous Zn₀.₉Ta₀.₁O₀.₇N₀.₃ on GaN", "family": "amorphous insulators on GaN and silicon carbide", "design": {"channel": "GaN", "host": "Zn", "guest": "Ta", "share": 0.1, "nitrogen": 0.3}, "what": "one periodic stack of amorphous Zn₀.₉Ta₀.₁O₀.₇N₀.₃ and GaN(0001), with two interfaces", "formula": "Ga120Ta7Zn63H18N143O55", "method": "Quenched from the melt with the learned potential PET-MAD, and partly relaxed in r²SCAN with the channel's inner planes held. The barriers use this stack's line-up, HSE06 edges for the channel, and dielectric-dependent PBE0 edges for the vibrating glass. The channel is two mirrored halves, whose backs are capped with hydrogen and face each other across a gap.", "check_against_measurements": {"summary": "Barriers for holes were compared with 18 photoemission values from three groups, mostly of simple oxides on GaN. A change of insulator within one group's values was 0.63 eV off, against 1.03 eV for predicting no change, but among the metal oxides alone it was hardly better than predicting no change. Barriers for electrons failed the same check (1.6 eV off, no better than no change), and oxynitrides, the interface's own dipole and the other properties are unchecked.", "properties": {"barrier for holes": {"bar": "missed, with an error in a change of 0.63 eV, where 0.5 was allowed and predicting no change gives 1.03", "least_change_taken_as_resolved": "0.65 eV"}}, "failed": {"barrier for electrons": "an error in a change of 1.63 eV, against a bar of 0.50 and 1.60 for predicting no change"}}, "known_limit": "Against 12 measured cases on GaN and SiC, ten of this method's conduction edges were within about 0.8 eV, as often high as low. MgO's was about 3 eV too low, and that of an oxide of Al and Ti 1.5 eV too high. So a change in the barrier for electrons between insulators was no better than predicting none.", "caveats": ["By our own rule, a cell is partly crystallised if its cations' strongest Bragg peak is over half a perfect crystal's. Glassy ones have 0.15 to 0.4 of it, and some lie between.", "The hybrid's gaps of these glasses can miss those of real films by about 2 eV either way. Silica's is 9.9 eV against a measured 8.9 (Afanas'ev and Stesmans, 2000), and MgO's barriers on GaN are 2.3 eV for holes and 0.1 for electrons, against a measured 1.2 and 2.8 (Supardan and colleagues, 2019)."], "against_photoemission": "This very pair wasn't compared. In the check's ZnO on GaN, the barrier for holes is 0.71 eV below one group's measured value. Nitrogen moves the valence edge, and this design may miss by another amount.", "quench_ps": 14.4, "partly_crystallised": false, "strongest_bragg_peak_of_the_cations": 0.231, "barriers_ev": {"electrons": -0.489, "holes": -0.066}, "r2scan_gap_at_one_k_point_ev": 1.17, "largest_force_left_ev_angstrom": 0.13, "structure_from_learned_potential": {"lattice_angstrom": [[9.567, 5.524, 0.0], [-9.567, 5.524, 0.0], [0.0, 0.0, 51.28]], "sites_fractional": [["Ga", 0.996, 0.5012, 0.545], ["Ga", 0.1662, 0.8378, 0.5497], ["Ga", 0.9983, 0.0096, 0.549], ["Ga", 0.16, 0.3351, 0.5458], ["Ga", 0.3294, 0.6671, 0.5459], ["Ga", 0.3259, 0.1695, 0.5481], ["Ga", 0.4953, 0.4994, 0.5446], ["Ga", 0.6628, 0.8322, 0.547], ["Ga", 0.5012, 0.0008, 0.5496], ["Ga", 0.6596, 0.3324, 0.5458], ["Ga", 0.8294, 0.663, 0.5465], ["Ga", 0.8286, 0.1683, 0.5459], ["N", 0.1635, 0.6722, 0.5351], ["N", 0.3315, 0.0022, 0.5366], ["N", 0.1622, 0.1698, 0.5345], ["N", 0.3271, 0.5, 0.5338], ["N", 0.4971, 0.8334, 0.5347], ["N", 0.4923, 0.3306, 0.5339], ["N", 0.6645, 0.6675, 0.5339], ["N", 0.8295, 0.0007, 0.5351], ["N", 0.6623, 0.1662, 0.5344], ["N", 0.8286, 0.4979, 0.5335], ["N", 0.0002, 0.8387, 0.5361], ["N", 0.9949, 0.334, 0.5335], ["Ga", 0.1665, 0.6684, 0.4965], ["Ga", 0.3333, 0.0001, 0.4976], ["Ga", 0.1662, 0.1665, 0.4965], ["Ga", 0.3324, 0.4999, 0.4959], ["Ga", 0.5002, 0.8341, 0.4967], ["Ga", 0.4986, 0.3322, 0.4961], ["Ga", 0.6669, 0.6673, 0.4961], ["Ga", 0.8333, 0.9998, 0.4967], ["Ga", 0.6656, 0.166, 0.4965], ["Ga", 0.8325, 0.4997, 0.4959], ["Ga", 0.0009, 0.8346, 0.4974], ["Ga", 0.9993, 0.3331, 0.4958], ["N", 0.0, 0.5, 0.484], ["N", 0.1667, 0.8333, 0.484], ["N", 0.0, 0.0, 0.484], ["N", 0.1667, 0.3333, 0.484], ["N", 0.3333, 0.6667, 0.484], ["N", 0.3333, 0.1667, 0.484], ["N", 0.5, 0.5, 0.484], ["N", 0.6667, 0.8333, 0.484], ["N", 0.5, 0.0, 0.484], ["N", 0.6667, 0.3333, 0.484], ["N", 0.8333, 0.6667, 0.484], ["N", 0.8333, 0.1667, 0.484], ["Ga", 0.0, 0.5, 0.4458], ["Ga", 0.1667, 0.8333, 0.4458], ["Ga", 0.0, 0.0, 0.4458], ["Ga", 0.1667, 0.3333, 0.4458], ["Ga", 0.3333, 0.6667, 0.4458], ["Ga", 0.3333, 0.1667, 0.4458], ["Ga", 0.5, 0.5, 0.4458], ["Ga", 0.6667, 0.8333, 0.4458], ["Ga", 0.5, 0.0, 0.4458], ["Ga", 0.6667, 0.3333, 0.4458], ["Ga", 0.8333, 0.6667, 0.4458], ["Ga", 0.8333, 0.1667, 0.4458], ["N", 0.1667, 0.6667, 0.4334], ["N", 0.3333, 1.0, 0.4334], ["N", 0.1667, 0.1667, 0.4334], ["N", 0.3333, 0.5, 0.4334], ["N", 0.5, 0.8333, 0.4334], ["N", 0.5, 0.3333, 0.4334], ["N", 0.6667, 0.6667, 0.4334], ["N", 0.8333, 1.0, 0.4334], ["N", 0.6667, 0.1667, 0.4334], ["N", 0.8333, 0.5, 0.4334], ["N", 0.0, 0.8333, 0.4334], ["N", 1.0, 0.3333, 0.4334], ["Ga", 0.1667, 0.6667, 0.3952], ["Ga", 0.3333, 1.0, 0.3952], ["Ga", 0.1667, 0.1667, 0.3952], ["Ga", 0.3333, 0.5, 0.3952], ["Ga", 0.5, 0.8333, 0.3952], ["Ga", 0.5, 0.3333, 0.3952], ["Ga", 0.6667, 0.6667, 0.3952], ["Ga", 0.8333, 1.0, 0.3952], ["Ga", 0.6667, 0.1667, 0.3952], ["Ga", 0.8333, 0.5, 0.3952], ["Ga", 0.0, 0.8333, 0.3952], ["Ga", 1.0, 0.3333, 0.3952], ["N", 0.0, 0.5, 0.3827], ["N", 0.1667, 0.8333, 0.3827], ["N", 0.0, 0.0, 0.3827], ["N", 0.1667, 0.3333, 0.3827], ["N", 0.3333, 0.6667, 0.3827], ["N", 0.3333, 0.1667, 0.3827], ["N", 0.5, 0.5, 0.3827], ["N", 0.6667, 0.8333, 0.3827], ["N", 0.5, 0.0, 0.3827], ["N", 0.6667, 0.3333, 0.3827], ["N", 0.8333, 0.6667, 0.3827], ["N", 0.8333, 0.1667, 0.3827], ["Ga", 0.0, 0.5, 0.3446], ["Ga", 0.1667, 0.8333, 0.3446], ["Ga", 0.0, 0.0, 0.3446], ["Ga", 0.1667, 0.3333, 0.3446], ["Ga", 0.3333, 0.6667, 0.3446], ["Ga", 0.3333, 0.1667, 0.3446], ["Ga", 0.5, 0.5, 0.3446], ["Ga", 0.6667, 0.8333, 0.3446], ["Ga", 0.5, 0.0, 0.3446], ["Ga", 0.6667, 0.3333, 0.3446], ["Ga", 0.8333, 0.6667, 0.3446], ["Ga", 0.8333, 0.1667, 0.3446], ["N", 0.1667, 0.6667, 0.3321], ["N", 0.3333, 1.0, 0.3321], ["N", 0.1667, 0.1667, 0.3321], ["N", 0.3333, 0.5, 0.3321], ["N", 0.5, 0.8333, 0.3321], ["N", 0.5, 0.3333, 0.3321], ["N", 0.6667, 0.6667, 0.3321], ["N", 0.8333, 1.0, 0.3321], ["N", 0.6667, 0.1667, 0.3321], ["N", 0.8333, 0.5, 0.3321], ["N", 0.0, 0.8333, 0.3321], ["N", 1.0, 0.3333, 0.3321], ["H", 0.3333, 1.0, 0.3122], ["H", 0.1667, 0.1667, 0.3122], ["H", 0.3333, 0.5, 0.3122], ["H", 0.5, 0.8333, 0.3122], ["H", 0.6667, 0.6667, 0.3122], ["H", 0.6667, 0.1667, 0.3122], ["H", 0.8333, 0.5, 0.3122], ["H", 0.0, 0.8333, 0.3122], ["H", 1.0, 0.3333, 0.3122], ["Ga", 0.004, 0.5024, 0.0], ["Ga", 0.1705, 0.8319, 0.999], ["Ga", 0.002, 0.0006, 0.0068], ["Ga", 0.1657, 0.3329, 0.9964], ["Ga", 0.3398, 0.6705, 0.9978], ["Ga", 0.333, 0.1634, 0.9999], ["Ga", 0.4995, 0.4969, 0.9985], ["Ga", 0.6673, 0.8314, 0.0031], ["Ga", 0.5049, 0.0025, 0.9975], ["Ga", 0.6664, 0.3339, 0.0002], ["Ga", 0.8375, 0.6691, 0.0003], ["Ga", 0.8352, 0.1686, 0.0017], ["N", 0.1705, 0.6674, 0.012], ["N", 0.3355, 0.9983, 0.0118], ["N", 0.1681, 0.1691, 0.0121], ["N", 0.3326, 0.4984, 0.0114], ["N", 0.5022, 0.8365, 0.0127], ["N", 0.4986, 0.3309, 0.0124], ["N", 0.668, 0.6631, 0.013], ["N", 0.8357, 0.0012, 0.0138], ["N", 0.668, 0.1681, 0.0126], ["N", 0.8357, 0.501, 0.0122], ["N", 0.0047, 0.8345, 0.0127], ["N", 0.0035, 0.3353, 0.0122], ["Ga", 0.168, 0.6667, 0.0502], ["Ga", 0.3342, 0.9996, 0.05], ["Ga", 0.1693, 0.17, 0.051], ["Ga", 0.3333, 0.5002, 0.0495], ["Ga", 0.4986, 0.8336, 0.0505], ["Ga", 0.5001, 0.3337, 0.0504], ["Ga", 0.6661, 0.6648, 0.0508], ["Ga", 0.8324, 0.0003, 0.0521], ["Ga", 0.6657, 0.1663, 0.0505], ["Ga", 0.8337, 0.4995, 0.0505], ["Ga", 0.0009, 0.8316, 0.0514], ["Ga", 0.0018, 0.3344, 0.0503], ["N", 0.0, 0.5, 0.0631], ["N", 0.1667, 0.8333, 0.0631], ["N", 0.0, 0.0, 0.0631], ["N", 0.1667, 0.3333, 0.0631], ["N", 0.3333, 0.6667, 0.0631], ["N", 0.3333, 0.1667, 0.0631], ["N", 0.5, 0.5, 0.0631], ["N", 0.6667, 0.8333, 0.0631], ["N", 0.5, 0.0, 0.0631], ["N", 0.6667, 0.3333, 0.0631], ["N", 0.8333, 0.6667, 0.0631], ["N", 0.8333, 0.1667, 0.0631], ["Ga", 0.0, 0.5, 0.1013], ["Ga", 0.1667, 0.8333, 0.1013], ["Ga", 0.0, 0.0, 0.1013], ["Ga", 0.1667, 0.3333, 0.1013], ["Ga", 0.3333, 0.6667, 0.1013], ["Ga", 0.3333, 0.1667, 0.1013], ["Ga", 0.5, 0.5, 0.1013], ["Ga", 0.6667, 0.8333, 0.1013], ["Ga", 0.5, 0.0, 0.1013], ["Ga", 0.6667, 0.3333, 0.1013], ["Ga", 0.8333, 0.6667, 0.1013], ["Ga", 0.8333, 0.1667, 0.1013], ["N", 0.1667, 0.6667, 0.1138], ["N", 0.3333, 1.0, 0.1138], ["N", 0.1667, 0.1667, 0.1138], ["N", 0.3333, 0.5, 0.1138], ["N", 0.5, 0.8333, 0.1138], ["N", 0.5, 0.3333, 0.1138], ["N", 0.6667, 0.6667, 0.1138], ["N", 0.8333, 1.0, 0.1138], ["N", 0.6667, 0.1667, 0.1138], ["N", 0.8333, 0.5, 0.1138], ["N", 0.0, 0.8333, 0.1138], ["N", 1.0, 0.3333, 0.1138], ["Ga", 0.1667, 0.6667, 0.1519], ["Ga", 0.3333, 1.0, 0.1519], ["Ga", 0.1667, 0.1667, 0.1519], ["Ga", 0.3333, 0.5, 0.1519], ["Ga", 0.5, 0.8333, 0.1519], ["Ga", 0.5, 0.3333, 0.1519], ["Ga", 0.6667, 0.6667, 0.1519], ["Ga", 0.8333, 1.0, 0.1519], ["Ga", 0.6667, 0.1667, 0.1519], ["Ga", 0.8333, 0.5, 0.1519], ["Ga", 0.0, 0.8333, 0.1519], ["Ga", 1.0, 0.3333, 0.1519], ["N", 0.0, 0.5, 0.1644], ["N", 0.1667, 0.8333, 0.1644], ["N", 0.0, 0.0, 0.1644], ["N", 0.1667, 0.3333, 0.1644], ["N", 0.3333, 0.6667, 0.1644], ["N", 0.3333, 0.1667, 0.1644], ["N", 0.5, 0.5, 0.1644], ["N", 0.6667, 0.8333, 0.1644], ["N", 0.5, 0.0, 0.1644], ["N", 0.6667, 0.3333, 0.1644], ["N", 0.8333, 0.6667, 0.1644], ["N", 0.8333, 0.1667, 0.1644], ["Ga", 0.0, 0.5, 0.2026], ["Ga", 0.1667, 0.8333, 0.2026], ["Ga", 0.0, 0.0, 0.2026], ["Ga", 0.1667, 0.3333, 0.2026], ["Ga", 0.3333, 0.6667, 0.2026], ["Ga", 0.3333, 0.1667, 0.2026], ["Ga", 0.5, 0.5, 0.2026], ["Ga", 0.6667, 0.8333, 0.2026], ["Ga", 0.5, 0.0, 0.2026], ["Ga", 0.6667, 0.3333, 0.2026], ["Ga", 0.8333, 0.6667, 0.2026], ["Ga", 0.8333, 0.1667, 0.2026], ["N", 0.1667, 0.6667, 0.2151], ["N", 0.3333, 1.0, 0.2151], ["N", 0.1667, 0.1667, 0.2151], ["N", 0.3333, 0.5, 0.2151], ["N", 0.5, 0.8333, 0.2151], ["N", 0.5, 0.3333, 0.2151], ["N", 0.6667, 0.6667, 0.2151], ["N", 0.8333, 1.0, 0.2151], ["N", 0.6667, 0.1667, 0.2151], ["N", 0.8333, 0.5, 0.2151], ["N", 0.0, 0.8333, 0.2151], ["N", 1.0, 0.3333, 0.2151], ["H", 0.3333, 1.0, 0.235], ["H", 0.1667, 0.1667, 0.235], ["H", 0.3333, 0.5, 0.235], ["H", 0.5, 0.8333, 0.235], ["H", 0.6667, 0.6667, 0.235], ["H", 0.6667, 0.1667, 0.235], ["H", 0.8333, 0.5, 0.235], ["H", 0.0, 0.8333, 0.235], ["H", 1.0, 0.3333, 0.235], ["O", 0.1381, 0.3379, 0.5825], ["N", 0.1746, 0.0698, 0.6407], ["O", 0.4007, 0.126, 0.8549], ["Ta", 0.3389, 0.1728, 0.7958], ["Zn", 0.5993, 0.4647, 0.7454], ["N", 0.6363, 0.1629, 0.8857], ["Zn", 0.0893, 0.6085, 0.8758], ["Zn", 0.3716, 0.8539, 0.7614], ["Zn", 0.1115, 0.8769, 0.6283], ["O", 0.6065, 0.5483, 0.7768], ["Zn", 0.6485, 0.1814, 0.8076], ["O", 0.8401, 0.1783, 0.5827], ["Zn", 0.3938, 0.6811, 0.8927], ["Zn", 0.6722, 0.6626, 0.9555], ["Zn", 0.3046, 0.3734, 0.689], ["O", 0.4281, 0.3397, 0.817], ["Zn", 0.3427, 0.1118, 0.8901], ["N", 0.4962, 0.9908, 0.7376], ["Zn", 0.6001, 0.1866, 0.7502], ["O", 0.8509, 0.6843, 0.964], ["N", 0.5037, 0.4963, 0.9608], ["N", 0.058, 0.7084, 0.8464], ["Zn", 0.5273, 0.8458, 0.95], ["Zn", 0.8164, 0.4906, 0.5973], ["O", 0.7794, 0.5187, 0.9148], ["Zn", 0.2707, 0.3735, 0.7513], ["O", 0.9282, 0.0073, 0.6787], ["N", 0.2902, 0.5455, 0.689], ["Zn", 0.9939, 0.2042, 0.7038], ["O", 0.5325, 0.6901, 0.8257], ["O", 0.3655, 0.265, 0.9146], ["O", 0.2511, 0.6725, 0.7433], ["O", 0.8961, 0.2793, 0.6796], ["O", 0.2126, 0.993, 0.8062], ["O", 0.3175, 0.7878, 0.7963], ["Zn", 0.5478, 0.3114, 0.845], ["O", 0.8203, 0.3389, 0.6204], ["Ta", 0.1547, 0.1746, 0.6123], ["Zn", 0.8739, 0.3999, 0.7887], ["Zn", 0.4841, 0.323, 0.9489], ["N", 0.0925, 0.3545, 0.7338], ["O", 0.6865, 0.8357, 0.9674], ["N", 0.8094, 0.7972, 0.8738], ["O", 0.997, 0.4942, 0.5813], ["O", 0.5125, 0.6027, 0.8874], ["O", 0.6659, 0.3393, 0.9635], ["Zn", 0.6234, 0.758, 0.8593], ["N", 0.7327, 0.3782, 0.8197], ["Zn", 0.3531, 0.0032, 0.9467], ["O", 0.3164, 0.6546, 0.5822], ["O", 0.8397, 0.312, 0.9239], ["Zn", 0.8698, 0.9131, 0.9041], ["Zn", 0.9504, 0.7792, 0.859], ["Ta", 0.763, 0.3535, 0.8938], ["O", 0.458, 0.352, 0.672], ["Zn", 0.8702, 0.1219, 0.6566], ["N", 0.8327, 0.6576, 0.5833], ["Zn", 0.9813, 0.8373, 0.589], ["O", 0.7455, 0.9457, 0.6374], ["Zn", 0.1811, 0.6529, 0.9467], ["Zn", 0.5524, 0.874, 0.6542], ["O", 0.6357, 0.6636, 0.6735], ["Zn", 0.4298, 0.0019, 0.7007], ["O", 0.3016, 0.1706, 0.5845], ["Zn", 0.5025, 0.3091, 0.7048], ["Zn", 0.1566, 0.6599, 0.5999], ["O", 0.9121, 0.4317, 0.8699], ["N", 0.0022, 0.0206, 0.5869], ["N", 0.2421, 0.9693, 0.9147], ["Zn", 0.3298, 0.5019, 0.5976], ["Zn", 0.3347, 0.5007, 0.9533], ["Zn", 0.2654, 0.5858, 0.6531], ["Zn", 0.6407, 0.0064, 0.8979], ["Zn", 0.653, 0.496, 0.6617], ["Zn", 0.6652, 0.6522, 0.5944], ["O", 0.7739, 0.2277, 0.7723], ["Zn", 0.1826, 0.8167, 0.8184], ["N", 0.5091, 0.9992, 0.5862], ["Ta", 0.6321, 0.9569, 0.7188], ["O", 0.0991, 0.512, 0.6298], ["Zn", 0.4571, 0.5361, 0.8022], ["Zn", 0.8216, 0.9874, 0.6017], ["Zn", 0.7232, 0.6154, 0.8908], ["O", 0.1661, 0.823, 0.9626], ["N", 0.6554, 0.3439, 0.7262], ["Zn", 0.9945, 0.3329, 0.9478], ["Zn", 0.2462, 0.8172, 0.9054], ["N", 0.2118, 0.6369, 0.9042], ["Zn", 0.0701, 0.8899, 0.9408], ["Zn", 0.6628, 0.4641, 0.7994], ["N", 0.5182, 0.0126, 0.9601], ["O", 0.0157, 0.5522, 0.705], ["Zn", 0.1751, 0.1796, 0.941], ["N", 0.0091, 0.2116, 0.6277], ["Zn", 0.9195, 0.2445, 0.7514], ["Zn", 0.3809, 0.1754, 0.6527], ["Zn", 0.496, 0.6236, 0.7029], ["Zn", 0.9233, 0.4236, 0.6538], ["Zn", 0.8106, 0.379, 0.7029], ["Zn", 0.6836, 0.1795, 0.9491], ["O", 0.6282, 0.4173, 0.8762], ["O", 0.0315, 0.5551, 0.7982], ["N", 0.16, 0.3292, 0.9585], ["O", 0.302, 0.4914, 0.7808], ["Zn", 0.8018, 0.8308, 0.6617], ["O", 0.4829, 0.1815, 0.6233], ["Zn", 0.3532, 0.0223, 0.5986], ["Zn", 0.4563, 0.4218, 0.8954], ["O", 0.8389, 0.1618, 0.9657], ["Ta", 0.98, 0.328, 0.6045], ["O", 0.3149, 0.0569, 0.6849], ["O", 0.0543, 0.8609, 0.704], ["O", 0.6479, 0.3356, 0.5815], ["O", 0.0023, 0.5072, 0.963], ["Ta", 0.1072, 0.0061, 0.6806], ["N", 0.5772, 0.9746, 0.6845], ["O", 0.695, 0.9146, 0.9201], ["O", 0.6187, 0.5263, 0.6257], ["N", 0.4307, 0.7165, 0.6332], ["O", 0.8219, 0.0942, 0.7258], ["O", 0.3205, 0.1535, 0.9637], ["N", 0.9953, 0.0062, 0.9325], ["O", 0.6579, 0.8232, 0.5838], ["Zn", 0.5263, 0.618, 0.6399], ["O", 0.4973, 0.1726, 0.7829], ["O", 0.3098, 0.3565, 0.6214], ["O", 0.4327, 0.4382, 0.7236], ["O", 0.2679, 0.2135, 0.7673], ["N", 0.1673, 0.8399, 0.5931], ["O", 0.5961, 0.7787, 0.7246], ["Ta", 0.1654, 0.5363, 0.718], ["O", 0.1614, 0.1875, 0.6957], ["O", 0.513, 0.8527, 0.872], ["Zn", 0.4834, 0.823, 0.8171], ["Zn", 0.6385, 0.1783, 0.6028], ["O", 0.4869, 0.4987, 0.5803], ["Zn", 0.4839, 0.8256, 0.6], ["Zn", 0.4908, 0.3459, 0.6038], ["O", 0.8209, 0.5026, 0.672], ["Zn", 0.9639, 0.6838, 0.6867], ["Zn", 0.8395, 0.0016, 0.9502], ["Zn", 0.9149, 0.5225, 0.8339], ["O", 0.9788, 0.81, 0.6559], ["Zn", 0.2033, 0.5834, 0.7856], ["Zn", 0.5167, 0.0366, 0.8576], ["O", 0.5799, 0.0139, 0.8242], ["Zn", 0.8369, 0.5118, 0.9499], ["N", 0.3536, 0.6798, 0.9605]]}, "structure_after_r2scan": {"lattice_angstrom": [[9.567, 5.524, 0.0], [-9.567, 5.524, 0.0], [0.0, 0.0, 51.28]], "sites_fractional": [["Ga", 0.9969, 0.4988, 0.5453], ["Ga", 0.1682, 0.8356, 0.5501], ["Ga", 0.9998, 0.0078, 0.5493], ["Ga", 0.1616, 0.3336, 0.5458], ["Ga", 0.3306, 0.6651, 0.5462], ["Ga", 0.3274, 0.1678, 0.5482], ["Ga", 0.4966, 0.4974, 0.5448], ["Ga", 0.6637, 0.8297, 0.5472], ["Ga", 0.5035, 0.9988, 0.5497], ["Ga", 0.6607, 0.3305, 0.5461], ["Ga", 0.8314, 0.6616, 0.5469], ["Ga", 0.8301, 0.1662, 0.5463], ["N", 0.1645, 0.6699, 0.5352], ["N", 0.3332, 0.0008, 0.5367], ["N", 0.1637, 0.1684, 0.5346], ["N", 0.3287, 0.4986, 0.5339], ["N", 0.4982, 0.8313, 0.5347], ["N", 0.4938, 0.3289, 0.5339], ["N", 0.6661, 0.6655, 0.534], ["N", 0.8307, 0.9988, 0.5352], ["N", 0.6643, 0.165, 0.5345], ["N", 0.8299, 0.4962, 0.5337], ["N", 0.002, 0.8372, 0.5362], ["N", 0.9961, 0.332, 0.5336], ["Ga", 0.1666, 0.6683, 0.4967], ["Ga", 0.3334, 0.9999, 0.4977], ["Ga", 0.1663, 0.1664, 0.4966], ["Ga", 0.3326, 0.4999, 0.496], ["Ga", 0.5003, 0.8338, 0.4968], ["Ga", 0.4988, 0.332, 0.4962], ["Ga", 0.6672, 0.6672, 0.4963], ["Ga", 0.8334, 0.9996, 0.4969], ["Ga", 0.666, 0.166, 0.4967], ["Ga", 0.8325, 0.4996, 0.4961], ["Ga", 0.0012, 0.8345, 0.4975], ["Ga", 0.9993, 0.3329, 0.4959], ["N", 0.0, 0.5, 0.484], ["N", 0.1667, 0.8333, 0.484], ["N", 0.0, 0.0, 0.484], ["N", 0.1667, 0.3333, 0.484], ["N", 0.3333, 0.6667, 0.484], ["N", 0.3333, 0.1667, 0.484], ["N", 0.5, 0.5, 0.484], ["N", 0.6667, 0.8333, 0.484], ["N", 0.5, 0.0, 0.484], ["N", 0.6667, 0.3333, 0.484], ["N", 0.8333, 0.6667, 0.484], ["N", 0.8333, 0.1667, 0.484], ["Ga", 0.0, 0.5, 0.4458], ["Ga", 0.1667, 0.8333, 0.4458], ["Ga", 0.0, 0.0, 0.4458], ["Ga", 0.1667, 0.3333, 0.4458], ["Ga", 0.3333, 0.6667, 0.4458], ["Ga", 0.3333, 0.1667, 0.4458], ["Ga", 0.5, 0.5, 0.4458], ["Ga", 0.6667, 0.8333, 0.4458], ["Ga", 0.5, 0.0, 0.4458], ["Ga", 0.6667, 0.3333, 0.4458], ["Ga", 0.8333, 0.6667, 0.4458], ["Ga", 0.8333, 0.1667, 0.4458], ["N", 0.1667, 0.6667, 0.4334], ["N", 0.3333, 1.0, 0.4334], ["N", 0.1667, 0.1667, 0.4334], ["N", 0.3333, 0.5, 0.4334], ["N", 0.5, 0.8333, 0.4334], ["N", 0.5, 0.3333, 0.4334], ["N", 0.6667, 0.6667, 0.4334], ["N", 0.8333, 1.0, 0.4334], ["N", 0.6667, 0.1667, 0.4334], ["N", 0.8333, 0.5, 0.4334], ["N", 0.0, 0.8333, 0.4334], ["N", 1.0, 0.3333, 0.4334], ["Ga", 0.1667, 0.6667, 0.3952], ["Ga", 0.3333, 1.0, 0.3952], ["Ga", 0.1667, 0.1667, 0.3952], ["Ga", 0.3333, 0.5, 0.3952], ["Ga", 0.5, 0.8333, 0.3952], ["Ga", 0.5, 0.3333, 0.3952], ["Ga", 0.6667, 0.6667, 0.3952], ["Ga", 0.8333, 1.0, 0.3952], ["Ga", 0.6667, 0.1667, 0.3952], ["Ga", 0.8333, 0.5, 0.3952], ["Ga", 0.0, 0.8333, 0.3952], ["Ga", 1.0, 0.3333, 0.3952], ["N", 0.0, 0.5, 0.3827], ["N", 0.1667, 0.8333, 0.3827], ["N", 0.0, 0.0, 0.3827], ["N", 0.1667, 0.3333, 0.3827], ["N", 0.3333, 0.6667, 0.3827], ["N", 0.3333, 0.1667, 0.3827], ["N", 0.5, 0.5, 0.3827], ["N", 0.6667, 0.8333, 0.3827], ["N", 0.5, 0.0, 0.3827], ["N", 0.6667, 0.3333, 0.3827], ["N", 0.8333, 0.6667, 0.3827], ["N", 0.8333, 0.1667, 0.3827], ["Ga", 0.0, 0.5, 0.3446], ["Ga", 0.1667, 0.8333, 0.3446], ["Ga", 0.0, 0.0, 0.3446], ["Ga", 0.1667, 0.3333, 0.3446], ["Ga", 0.3333, 0.6667, 0.3446], ["Ga", 0.3333, 0.1667, 0.3446], ["Ga", 0.5, 0.5, 0.3446], ["Ga", 0.6667, 0.8333, 0.3446], ["Ga", 0.5, 0.0, 0.3446], ["Ga", 0.6667, 0.3333, 0.3446], ["Ga", 0.8333, 0.6667, 0.3446], ["Ga", 0.8333, 0.1667, 0.3446], ["N", 0.1667, 0.6667, 0.3321], ["N", 0.3333, 1.0, 0.3321], ["N", 0.1667, 0.1667, 0.3321], ["N", 0.3333, 0.5, 0.3321], ["N", 0.5, 0.8333, 0.3321], ["N", 0.5, 0.3333, 0.3321], ["N", 0.6667, 0.6667, 0.3321], ["N", 0.8333, 1.0, 0.3321], ["N", 0.6667, 0.1667, 0.3321], ["N", 0.8333, 0.5, 0.3321], ["N", 0.0, 0.8333, 0.3321], ["N", 1.0, 0.3333, 0.3321], ["H", 0.3333, 1.0, 0.3122], ["H", 0.1667, 0.1667, 0.3122], ["H", 0.3333, 0.5, 0.3122], ["H", 0.5, 0.8333, 0.3122], ["H", 0.6667, 0.6667, 0.3122], ["H", 0.6667, 0.1667, 0.3122], ["H", 0.8333, 0.5, 0.3122], ["H", 0.0, 0.8333, 0.3122], ["H", 1.0, 0.3333, 0.3122], ["Ga", 0.0048, 0.503, 0.9999], ["Ga", 0.1706, 0.8327, 0.9984], ["Ga", 0.0025, 0.0011, 0.0061], ["Ga", 0.1669, 0.3336, 0.9962], ["Ga", 0.3405, 0.6713, 0.9976], ["Ga", 0.3339, 0.1637, 0.9995], ["Ga", 0.5005, 0.4976, 0.9986], ["Ga", 0.6686, 0.8323, 0.0029], ["Ga", 0.5059, 0.0029, 0.9977], ["Ga", 0.6671, 0.3342, 0.0004], ["Ga", 0.8374, 0.6692, 0.0003], ["Ga", 0.8365, 0.1693, 0.0017], ["N", 0.1712, 0.6686, 0.0119], ["N", 0.3358, 0.9985, 0.0118], ["N", 0.1691, 0.1695, 0.012], ["N", 0.3336, 0.4993, 0.0114], ["N", 0.5033, 0.8367, 0.0128], ["N", 0.4993, 0.3312, 0.0124], ["N", 0.6686, 0.664, 0.0131], ["N", 0.8365, 0.0018, 0.0139], ["N", 0.6693, 0.1689, 0.0128], ["N", 0.8367, 0.5016, 0.0123], ["N", 0.0053, 0.8351, 0.0125], ["N", 0.0049, 0.3364, 0.0122], ["Ga", 0.1681, 0.667, 0.0499], ["Ga", 0.3341, 0.9996, 0.0498], ["Ga", 0.1692, 0.1699, 0.0507], ["Ga", 0.3333, 0.5003, 0.0494], ["Ga", 0.4988, 0.8336, 0.0504], ["Ga", 0.5, 0.3336, 0.0503], ["Ga", 0.6661, 0.665, 0.0508], ["Ga", 0.8326, 0.0004, 0.0519], ["Ga", 0.6658, 0.1664, 0.0505], ["Ga", 0.8338, 0.4996, 0.0504], ["Ga", 0.0011, 0.8319, 0.0511], ["Ga", 0.002, 0.3347, 0.0502], ["N", 0.0, 0.5, 0.0631], ["N", 0.1667, 0.8333, 0.0631], ["N", 0.0, 0.0, 0.0631], ["N", 0.1667, 0.3333, 0.0631], ["N", 0.3333, 0.6667, 0.0631], ["N", 0.3333, 0.1667, 0.0631], ["N", 0.5, 0.5, 0.0631], ["N", 0.6667, 0.8333, 0.0631], ["N", 0.5, 0.0, 0.0631], ["N", 0.6667, 0.3333, 0.0631], ["N", 0.8333, 0.6667, 0.0631], ["N", 0.8333, 0.1667, 0.0631], ["Ga", 0.0, 0.5, 0.1013], ["Ga", 0.1667, 0.8333, 0.1013], ["Ga", 0.0, 0.0, 0.1013], ["Ga", 0.1667, 0.3333, 0.1013], ["Ga", 0.3333, 0.6667, 0.1013], ["Ga", 0.3333, 0.1667, 0.1013], ["Ga", 0.5, 0.5, 0.1013], ["Ga", 0.6667, 0.8333, 0.1013], ["Ga", 0.5, 0.0, 0.1013], ["Ga", 0.6667, 0.3333, 0.1013], ["Ga", 0.8333, 0.6667, 0.1013], ["Ga", 0.8333, 0.1667, 0.1013], ["N", 0.1667, 0.6667, 0.1138], ["N", 0.3333, 1.0, 0.1138], ["N", 0.1667, 0.1667, 0.1138], ["N", 0.3333, 0.5, 0.1138], ["N", 0.5, 0.8333, 0.1138], ["N", 0.5, 0.3333, 0.1138], ["N", 0.6667, 0.6667, 0.1138], ["N", 0.8333, 1.0, 0.1138], ["N", 0.6667, 0.1667, 0.1138], ["N", 0.8333, 0.5, 0.1138], ["N", 0.0, 0.8333, 0.1138], ["N", 1.0, 0.3333, 0.1138], ["Ga", 0.1667, 0.6667, 0.1519], ["Ga", 0.3333, 1.0, 0.1519], ["Ga", 0.1667, 0.1667, 0.1519], ["Ga", 0.3333, 0.5, 0.1519], ["Ga", 0.5, 0.8333, 0.1519], ["Ga", 0.5, 0.3333, 0.1519], ["Ga", 0.6667, 0.6667, 0.1519], ["Ga", 0.8333, 1.0, 0.1519], ["Ga", 0.6667, 0.1667, 0.1519], ["Ga", 0.8333, 0.5, 0.1519], ["Ga", 0.0, 0.8333, 0.1519], ["Ga", 1.0, 0.3333, 0.1519], ["N", 0.0, 0.5, 0.1644], ["N", 0.1667, 0.8333, 0.1644], ["N", 0.0, 0.0, 0.1644], ["N", 0.1667, 0.3333, 0.1644], ["N", 0.3333, 0.6667, 0.1644], ["N", 0.3333, 0.1667, 0.1644], ["N", 0.5, 0.5, 0.1644], ["N", 0.6667, 0.8333, 0.1644], ["N", 0.5, 0.0, 0.1644], ["N", 0.6667, 0.3333, 0.1644], ["N", 0.8333, 0.6667, 0.1644], ["N", 0.8333, 0.1667, 0.1644], ["Ga", 0.0, 0.5, 0.2026], ["Ga", 0.1667, 0.8333, 0.2026], ["Ga", 0.0, 0.0, 0.2026], ["Ga", 0.1667, 0.3333, 0.2026], ["Ga", 0.3333, 0.6667, 0.2026], ["Ga", 0.3333, 0.1667, 0.2026], ["Ga", 0.5, 0.5, 0.2026], ["Ga", 0.6667, 0.8333, 0.2026], ["Ga", 0.5, 0.0, 0.2026], ["Ga", 0.6667, 0.3333, 0.2026], ["Ga", 0.8333, 0.6667, 0.2026], ["Ga", 0.8333, 0.1667, 0.2026], ["N", 0.1667, 0.6667, 0.2151], ["N", 0.3333, 1.0, 0.2151], ["N", 0.1667, 0.1667, 0.2151], ["N", 0.3333, 0.5, 0.2151], ["N", 0.5, 0.8333, 0.2151], ["N", 0.5, 0.3333, 0.2151], ["N", 0.6667, 0.6667, 0.2151], ["N", 0.8333, 1.0, 0.2151], ["N", 0.6667, 0.1667, 0.2151], ["N", 0.8333, 0.5, 0.2151], ["N", 0.0, 0.8333, 0.2151], ["N", 1.0, 0.3333, 0.2151], ["H", 0.3333, 1.0, 0.235], ["H", 0.1667, 0.1667, 0.235], ["H", 0.3333, 0.5, 0.235], ["H", 0.5, 0.8333, 0.235], ["H", 0.6667, 0.6667, 0.235], ["H", 0.6667, 0.1667, 0.235], ["H", 0.8333, 0.5, 0.235], ["H", 0.0, 0.8333, 0.235], ["H", 1.0, 0.3333, 0.235], ["O", 0.1414, 0.3376, 0.5825], ["N", 0.176, 0.064, 0.6411], ["O", 0.4087, 0.1152, 0.8507], ["Ta", 0.349, 0.1525, 0.7969], ["Zn", 0.6166, 0.4677, 0.7457], ["N", 0.6042, 0.1578, 0.8897], ["Zn", 0.0908, 0.6039, 0.875], ["Zn", 0.393, 0.8561, 0.7605], ["Zn", 0.1188, 0.8728, 0.6286], ["O", 0.6116, 0.5464, 0.777], ["Zn", 0.6769, 0.1774, 0.807], ["O", 0.8437, 0.1734, 0.5831], ["Zn", 0.3951, 0.6801, 0.8926], ["Zn", 0.6731, 0.6637, 0.9549], ["Zn", 0.3174, 0.3634, 0.689], ["O", 0.4399, 0.332, 0.8161], ["Zn", 0.3926, 0.1186, 0.8907], ["N", 0.514, 0.9935, 0.7368], ["Zn", 0.6182, 0.1876, 0.7512], ["O", 0.8491, 0.6816, 0.9643], ["N", 0.5058, 0.4963, 0.9611], ["N", 0.0493, 0.6914, 0.8453], ["Zn", 0.5313, 0.846, 0.9496], ["Zn", 0.8184, 0.4859, 0.5975], ["O", 0.7669, 0.5103, 0.9155], ["Zn", 0.2852, 0.3607, 0.752], ["O", 0.935, 0.0027, 0.6797], ["N", 0.3042, 0.5359, 0.688], ["Zn", 0.007, 0.1979, 0.7046], ["O", 0.5366, 0.684, 0.8264], ["O", 0.3776, 0.2655, 0.9143], ["O", 0.2784, 0.6701, 0.7412], ["O", 0.9096, 0.2773, 0.6805], ["O", 0.2164, 0.97, 0.8045], ["O", 0.3399, 0.7842, 0.7944], ["Zn", 0.5514, 0.3046, 0.8445], ["O", 0.8237, 0.3336, 0.6209], ["Ta", 0.158, 0.1693, 0.6129], ["Zn", 0.8911, 0.4343, 0.7895], ["Zn", 0.4889, 0.3241, 0.9485], ["N", 0.1103, 0.3514, 0.7338], ["O", 0.6912, 0.8379, 0.9674], ["N", 0.8149, 0.8, 0.8737], ["O", 0.998, 0.4905, 0.5815], ["O", 0.519, 0.606, 0.8888], ["O", 0.6683, 0.3387, 0.9639], ["Zn", 0.6288, 0.7608, 0.8593], ["N", 0.7401, 0.3721, 0.8188], ["Zn", 0.3597, 0.0031, 0.9463], ["O", 0.3185, 0.6509, 0.5825], ["O", 0.8386, 0.3084, 0.9239], ["Zn", 0.8796, 0.9194, 0.9034], ["Zn", 0.9519, 0.7754, 0.858], ["Ta", 0.7538, 0.3496, 0.8952], ["O", 0.4689, 0.3381, 0.6726], ["Zn", 0.8783, 0.1163, 0.6571], ["N", 0.8363, 0.6547, 0.5838], ["Zn", 0.9844, 0.8355, 0.5895], ["O", 0.7558, 0.9386, 0.6376], ["Zn", 0.1828, 0.6555, 0.9462], ["Zn", 0.5626, 0.8715, 0.6539], ["O", 0.6468, 0.6546, 0.6733], ["Zn", 0.4428, 0.9978, 0.7001], ["O", 0.3053, 0.168, 0.5846], ["Zn", 0.5303, 0.3174, 0.705], ["Zn", 0.1584, 0.6561, 0.5997], ["O", 0.9027, 0.4202, 0.8716], ["N", 0.0063, 0.0196, 0.5871], ["N", 0.2568, 0.9733, 0.9133], ["Zn", 0.3323, 0.497, 0.5975], ["Zn", 0.3381, 0.5027, 0.9527], ["Zn", 0.2716, 0.5769, 0.6523], ["Zn", 0.6312, 0.0072, 0.8991], ["Zn", 0.6634, 0.4869, 0.6605], ["Zn", 0.667, 0.6472, 0.5944], ["O", 0.8019, 0.2506, 0.7737], ["Zn", 0.1563, 0.7747, 0.8117], ["N", 0.514, 0.9953, 0.5864], ["Ta", 0.6499, 0.9594, 0.7179], ["O", 0.1033, 0.5101, 0.6299], ["Zn", 0.4605, 0.5319, 0.8024], ["Zn", 0.8225, 0.9812, 0.6013], ["Zn", 0.7244, 0.618, 0.8907], ["O", 0.1679, 0.8257, 0.9621], ["N", 0.6754, 0.3465, 0.7276], ["Zn", 0.9968, 0.3334, 0.9474], ["Zn", 0.2485, 0.8144, 0.904], ["N", 0.2097, 0.6311, 0.904], ["Zn", 0.087, 0.9027, 0.938], ["Zn", 0.6515, 0.4455, 0.7992], ["N", 0.5225, 0.0122, 0.9607], ["O", 0.033, 0.5513, 0.7051], ["Zn", 0.1854, 0.186, 0.9398], ["N", 0.0158, 0.2112, 0.6282], ["Zn", 0.9384, 0.2536, 0.7523], ["Zn", 0.3823, 0.1613, 0.6532], ["Zn", 0.5103, 0.6194, 0.7027], ["Zn", 0.9303, 0.4171, 0.6541], ["Zn", 0.825, 0.371, 0.7035], ["Zn", 0.6865, 0.1789, 0.9495], ["O", 0.6326, 0.4209, 0.8746], ["O", 0.0593, 0.5957, 0.7896], ["N", 0.1624, 0.3298, 0.9584], ["O", 0.2995, 0.4721, 0.782], ["Zn", 0.8111, 0.8259, 0.6618], ["O", 0.4845, 0.1736, 0.6234], ["Zn", 0.3569, 0.0183, 0.5982], ["Zn", 0.4593, 0.4221, 0.8949], ["O", 0.8431, 0.1631, 0.966], ["Ta", 0.9843, 0.3245, 0.6045], ["O", 0.3108, 0.0268, 0.6833], ["O", 0.0484, 0.8506, 0.7055], ["O", 0.6494, 0.3311, 0.5818], ["O", 0.0042, 0.5076, 0.963], ["Ta", 0.112, 0.9946, 0.6817], ["N", 0.5962, 0.9803, 0.6836], ["O", 0.7007, 0.9227, 0.92], ["O", 0.6215, 0.5173, 0.6255], ["N", 0.4385, 0.7123, 0.6334], ["O", 0.8363, 0.0967, 0.7273], ["O", 0.3235, 0.1532, 0.9636], ["N", 0.0022, 0.0128, 0.9321], ["O", 0.6593, 0.8174, 0.5838], ["Zn", 0.5348, 0.614, 0.6402], ["O", 0.5106, 0.157, 0.7842], ["O", 0.3125, 0.3521, 0.6218], ["O", 0.4483, 0.4355, 0.7236], ["O", 0.2863, 0.2018, 0.7684], ["N", 0.1711, 0.8368, 0.5929], ["O", 0.6121, 0.7807, 0.7235], ["Ta", 0.1819, 0.5312, 0.7169], ["O", 0.174, 0.1769, 0.6969], ["O", 0.5164, 0.8538, 0.8724], ["Zn", 0.4997, 0.8247, 0.8158], ["Zn", 0.6421, 0.1741, 0.6033], ["O", 0.4887, 0.4939, 0.5804], ["Zn", 0.4862, 0.8208, 0.6003], ["Zn", 0.491, 0.339, 0.604], ["O", 0.8282, 0.4935, 0.673], ["Zn", 0.9693, 0.6745, 0.6878], ["Zn", 0.8441, 0.0039, 0.9498], ["Zn", 0.8893, 0.5116, 0.8381], ["O", 0.989, 0.8031, 0.6569], ["Zn", 0.2203, 0.5842, 0.781], ["Zn", 0.5207, 0.026, 0.8554], ["O", 0.6175, 0.0135, 0.825], ["Zn", 0.838, 0.5125, 0.9503], ["N", 0.3553, 0.6815, 0.9605]]}, "definitions": "The barrier for holes is the channel's valence edge less the insulator's, and that for electrons is the insulator's conduction edge less the channel's. By our own rule, the glass's valence edge passes over one filled level for every 20 anions, which in oxides usually puts it 0.2 to 0.7 eV under the highest, and with nitrogen can put it further. Its conduction edge passes over up to as many empty levels that are spread over fewer than ten atoms.", "run_times": ["r²SCAN and HSE06 on the channel's crystal (4 atoms): 11 s on 16 vCPUs (Intel Xeon).", "melt, quench and vibrations of the glass with PET-MAD, 6 runs (140 atoms): 3,930 to 4,071 s each on 4 vCPUs (AMD EPYC).", "r²SCAN relaxation of the glass in the DFT code, 6 runs (140 atoms): 336 to 2,081 s each on 16 vCPUs (AMD EPYC, Intel Xeon).", "levels of the glass in the DFT code, once with HSE06 and twice with dielectric-dependent PBE0, 6 runs (140 atoms): 704 to 1,153 s each on 16 vCPUs (AMD EPYC).", "melt and quench of the insulator on the channel with PET-MAD, 10 runs (316 atoms): 930 to 1,971 s each on 16 vCPUs (AMD EPYC, Intel Xeon).", "r²SCAN relaxation of the stack in the DFT code, 10 runs (406 atoms): 478 to 844 s each on 16 vCPUs (AMD EPYC, Intel Xeon)."]}